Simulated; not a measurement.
{"step": "Ru(Me-amd)(CO)2* → Ru(Me-amd)(CO)* + CO*", "abbreviations": {"Me-amd": "N,N'-dimethylacetamidinate, C4H9N2"}, "face": "RuAl(100)", "about": "Part of a network of reactions for the thermal atomic layer deposition of RuAl on itself. The slab was cut from the crystal at rev-vdW-DF2's lattice (a = 2.993 Å), and is 8.8 Å thick, with its lowest 57% of atoms held and Al outermost. In rev-vdW-DF2 it had the lowest surface energy of 8 endings of 5 low-index faces that aren't polar, each in its smallest cell, at chemical potentials midway between those of the film's equilibria with its two neighbouring solids. In rev-vdW-DF2's tests of this slab with Cl, CO and an adatom, a finer k-mesh than the energies' moved an energy of adsorption by up to 0.02 eV (0.9%), a wider cell (where the site was the same) by 0.02 eV (0.9%), and more held layers by 0.02 eV (1.2%), where the percentages are of those energies' mean size.", "method": "Plane-wave PAW DFT in our DFT code. rev-vdW-DF2 made the structures and vibrations, from starts that learned potentials proposed, and r²SCAN+rVV10, optB88-vdW and RPBE are single points on those structures. optB88-vdW is close kin to rev-vdW-DF2, so their agreement shows little, and RPBE has no dispersion, so it binds large fragments too weakly. A star marks what is adsorbed. Each fragment is alone in its cell on a clean face, where a film that grows is crowded and rough. Energies are electronic, with no zero-point energy unless they say so. The slab is Al72Ru54, with its lowest 72 atoms held, in a cell of 1.61 nm² by 27.5 Å, with a dipole correction. Its k-mesh is 2×2 shifted for structures and 3×3 for energies, which are extrapolated from a Gaussian smearing of 0.2 eV. Each energy had a search for lower electronic states. rev-vdW-DF2's also tested for a magnet, and the other methods have spin only where it found one. Wavenumbers are with the slab held still, so by the reduced mass the stretch of a bond to one of its atoms is too low, by up to about half where that atom is much the lighter. Reactants and products are each at their lowest found, and apart, from runs that aren't among those timed here. Atoms count as bonded within 1.22 times the sum of their covalent radii plus 0.1 Å, and hollows of different stacking aren't told apart.", "search": "The learned potential PET-MAD began 18 scans and 40 guesses with the bonds half made, and refined the lowest, which it also tried at 24 other places. Another learned potential climbed from 32 copies of the lowest tops. DFT tried 2 of the lowest paths, and a lower one may exist. Moves between sites and conformers are taken to be faster than the step. One calculator jumped between all these structures, which is the likely cause of any warning on its trajectory's energy.", "known_errors": ["Against 15 barriers of small molecules on Ru, Rh, Ir and NiAl, derived from measurements (three are those of functionals that match molecular beams, one of them RPBE), the mean absolute error was 0.41 eV (46% of the mean size) in rev-vdW-DF2, 0.50 (55%) in r²SCAN+rVV10, 0.35 (39%) in optB88-vdW and 0.16 (18%) in RPBE. On average rev-vdW-DF2 put the 7 from the gas 0.56 eV (77%) too low, the 5 splittings on the surface 0.29 eV (31%) too low and the 3 recombinations 0.28 eV (22%) too high. In rev-vdW-DF2, 29 differences between them of over 0.2 eV (0.87 on average) were 58% off, and 86% had the right sign. So rev-vdW-DF2 missed our pass mark (0.2 eV and 25%, with differences under 50% off and 85% right in sign). RPBE met it. Trends between faces are barely tested. No measured case had a halogen, a precursor or a large ligand, or was on Mo or a silicide.", "In all 26 whole reactions that were checked against tabulated enthalpies (of metal halides, carbonyls and RuO₄), all four methods put the way from the gaseous precursor to the film too far uphill, by a mean 1.6 to 1.9 eV a molecule (47% to 57% of the mean size). Their spread doesn't show this error, and how it's shared among the steps is unknown.", "A random 162 steps were searched again on PET-MAD alone, about three times as hard and from another seed. In rev-vdW-DF2 its top was over 0.1 eV lower (about 14% of a typical barrier) in 24, and that much higher in 11. Only 10 of the lower ones were converged saddles that lead to the products, and those were at most 0.5 eV lower.", "As a test of the program alone, VASP made r²SCAN+rVV10 single points on the same structures for 1099 steps of smaller fragments without spin. Its barriers differed from our DFT code's by a mean 0.004 eV (0.6% of their mean size), and by at most 0.03."], "outcome": "The top is a saddle that was converged on DFT's forces, with a negative curvature along its mode. DFT relaxations from its two sides gave the structures before and after it. Those could stop at 0.05 eV/Å, so either may be a shelf and no true minimum.", "top_above_the_reactants_eV": {"r²SCAN+rVV10": 1.78, "optB88-vdW": 1.44, "RPBE": 1.4}, "reaction_energy_eV": {"rev-vdW-DF2": 0.71, "r²SCAN+rVV10": 0.95, "optB88-vdW": 0.57, "RPBE": 0.4, "range": "0.55 eV, 84% of their mean size (0.38 eV without RPBE)", "signs": "agree"}, "rates": {"about": "By transition-state theory, at kT/h over the highest in free energy of the top and the two sides, with no tunnelling, diffusion or count of equivalent paths. Where two fragments meet, a constant is per site, and is to be multiplied by both coverages. The adsorbate's atoms vibrate harmonically on a rigid slab, with imaginary modes and those under 50 cm⁻¹ raised to that, which understates the entropy of what is loosely bound.", "°C": [200, 300, 400], "forward": {"rev-vdW-DF2_zero_point_change_to_the_top_eV": -0.06, "rev-vdW-DF2_prefactor_over_the_top_at_300_°C_per_s": "6.5e+12", "log10_rate_constant_per_s": {"rev-vdW-DF2": [-2.7, 0.1, 2.0], "r²SCAN+rVV10": [-5.6, -2.3, 0.0], "optB88-vdW": [-2.0, 0.6, 2.5], "RPBE": [-1.5, 1.0, 2.8], "range": [4.1, 3.3, 2.8], "range_without_RPBE": [3.6, 2.9, 2.5]}}, "backward": {"rev-vdW-DF2_zero_point_change_to_the_top_eV": -0.02, "rev-vdW-DF2_prefactor_over_the_top_at_300_°C_per_s": "1.1e+12", "log10_rate_constant_per_s": {"rev-vdW-DF2": [3.8, 5.2, 6.2], "r²SCAN+rVV10": [3.4, 4.9, 6.0], "optB88-vdW": [3.0, 4.5, 5.7], "RPBE": [1.6, 3.4, 4.7], "range": [2.2, 1.8, 1.5], "range_without_RPBE": [0.8, 0.7, 0.5]}}}, "in_rev-vdW-DF2": {"apart": {"Ru(Me-amd)(CO)2*": "Ru to 4 Al and 1 Ru; N to 1 Al (×2); C to 4 Al and 1 Ru; O to 2 Al", "Ru(Me-amd)(CO)*": "Ru to 4 Al and 1 Ru; N to 1 Al (×2); C to 1 Al; O to 1 Al", "CO*": "C to 1 Al"}, "along_the_path": {"before": {"eV_against_the_top_on_the_structures_mesh": -1.4, "parting_Ru1–C17_Å": 2.01, "bonded": "Ru to 4 Al and 1 Ru; N to 1 Al (×2); C to 3 Al and 1 Ru; O to 1 Al"}, "top": {"eV_against_the_top_on_the_structures_mesh": 0.0, "parting_Ru1–C17_Å": 3.12, "bonded": "Ru to 4 Al and 1 Ru; N to 1 Al (×2); C to 3 Al and 1 Ru; O to 1 Al"}, "after": {"eV_against_the_top_on_the_structures_mesh": -0.08, "parting_Ru1–C17_Å": 3.64, "bonded": "Ru to 4 Al and 1 Ru; N to 1 Al (×2); C to 2 Al and 1 Ru; O to 1 Al"}}, "at_the_top": {"bonds_to_the_slab_Å": {"Ru1–Al(s)": [2.44, 2.46, 2.86, 2.89], "Ru1–Ru(s)": [3.04], "N6–Al(s)": [1.95], "N12–Al(s)": [1.95], "C17–Al(s)": [2.01, 2.23, 2.41], "C17–Ru(s)": [2.11], "O18–Al(s)": [1.84]}, "own_bonds_Å": {"Ru1–N6": 2.32, "C2–N6": 1.47, "Ru1–C7": 2.12, "N6–C7": 1.4, "Ru1–N12": 2.41, "C7–N12": 1.4, "N12–C13": 1.47, "C17–O18": 1.32, "Ru1–C19": 1.85, "C19–O20": 1.17}, "bader_charge_e": -3.77, "bader_charges_e": {"Ru1": -0.65, "C2": 0.33, "N6": -1.28, "C7": 0.69, "C8": 0.04, "N12": -1.29, "C13": 0.33, "C17": -0.34, "O18": -1.28, "C19": 0.8, "O20": -1.15}, "work_function_eV": {"clean": 3.39, "with_it": 3.86}, "d_band_centre_of_the_bonded_atoms_when_clean_eV": -1.23, "largest_move_of_a_slab_atom_Å": 0.26, "wavenumbers_cm-1": "16 44 72 82 102 112 115 129 153 186 189 214 220 228 247 265 296 326 340 368 372 441 452 470 477 488 512 523 598 767 934 1005 1013 1073 1076 1085 1103 1118 1133 1268 1299 1362 1391 1394 1405 1417 1427 1435 1438 1462 1893 2899 2903 2918 2950 2953 2976 2983 3052 3085", "structure_Å": "Ru1 0.00 0.00 1.78; C2 -3.08 0.29 2.93; H3 -3.68 0.92 2.26; H4 -3.79 -0.31 3.53; H5 -2.51 0.96 3.59; N6 -2.22 -0.58 2.11; C7 -1.28 -1.34 2.82; C8 -1.41 -1.47 4.32; H9 -2.16 -2.24 4.57; H10 -0.46 -1.75 4.77; H11 -1.71 -0.52 4.78; N12 -0.56 -2.32 2.12; C13 0.27 -3.21 2.94; H14 0.84 -3.87 2.26; H15 -0.35 -3.87 3.58; H16 0.99 -2.67 3.56; C17 2.24 1.99 0.90; O18 1.92 3.03 1.65; C19 0.65 0.94 3.23; O20 1.04 1.54 4.16; Ru(s) -0.25 -0.30 -1.24; Al(s) -0.35 1.83 0.20; Al(s) 1.91 -0.31 0.25; Al(s) -2.34 -0.36 0.18; Al(s) -0.33 -2.39 0.19; Ru(s) 1.84 1.83 -1.17; Al(s) 4.06 1.72 0.12; Al(s) 1.78 4.03 0.11"}}, "notes": ["Whatever has over nine atoms other than H is in a wider cell than the rest. Each energy is taken against its own cell's clean slab."], "doubts": ["Some of these results are doubtful; see the notes after them."], "notes_on_the_results": {"doubts": ["On a rigid slab the saddle has no imaginary mode, so its lowest one is left out of the rates."]}, "run_times": ["a search for a fragment's poses with the learned potential PET-MAD (146 atoms): 1,004 s on 16 vCPUs (AMD EPYC).", "a search for a step's saddles with the learned potential PET-MAD (146 atoms): 3,381 s on 16 vCPUs (Intel Xeon).", "rev-vdW-DF2 search for a saddle and its ends in our DFT code, with the learned potential PET-MAD choosing the steps, 2 runs (146 atoms): 2,268 to 2,857 s each on 16 vCPUs (Intel Xeon).", "rev-vdW-DF2 relaxation of a slab in our DFT code (126 atoms): 84 s on 16 vCPUs (AMD EPYC).", "rev-vdW-DF2 single point on a slab in our DFT code, with a search for lower electronic states, 3 runs (126 to 146 atoms): 52 to 442 s each on 16 vCPUs (AMD EPYC).", "r²SCAN+rVV10 single point on a slab in our DFT code, with a search for lower electronic states, 2 runs (126 to 146 atoms): 325 to 884 s each on 16 vCPUs (AMD EPYC, Intel Xeon).", "optB88-vdW single point on a slab in our DFT code, with a search for lower electronic states, 2 runs (126 to 146 atoms): 91 to 207 s each on 16 vCPUs (AMD EPYC, Intel Xeon).", "RPBE single point on a slab in our DFT code, with a search for lower electronic states, 2 runs (126 to 146 atoms): 63 to 195 s each on 16 vCPUs (AMD EPYC, Intel Xeon).", "searches for saddles and their ends with a learned potential, and not DFT (146 atoms): 18 s on one shared H100.", "rev-vdW-DF2 force constants of an adsorbate by finite differences in our DFT code, 4 runs (146 atoms): 775 to 1,703 s each on 16 vCPUs (AMD EPYC, Intel Xeon)."]}